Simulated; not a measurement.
{"formula": "C7H10I2N2OSe", "space_group": "P-1", "property": "electric field gradients and quadrupole couplings", "method": {"name": "r²SCAN+rVV10", "program": "dft", "known_error": "In our tests on 74 crystals, 83 quadrupole couplings of various elements lay typically 10% from the measured ones, and within 25% four times in five, though small ones can be far off."}, "notes": ["The gradients are for atoms at rest. Vzz is the tensor's principal value of largest size. A coupling is the size of eQVzz/h, for the isotope's tabulated quadrupole moment Q (Stone, IAEA, INDC(NDS)-0833, 2021). A site's number counts its element's sites in the structure's order.", "Spin–orbit coupling is left out, which can move the gradients at and beside I. In our tests it moved some heavy elements' by next to nothing, and Bi's in Bi₂Se₃ by over half.", "Our tests had no ²H, and no ¹⁴N in a molecule. Where water or a CH₃, NH₃ or NH₄ group turns, a measured coupling is an average, and can be far smaller.", "The remaining notes are on the crystal's structure and ground state.", "In a crystal of molecules, the gap in r²SCAN+rVV10 was typically 35 to 45% narrower than by G₀W₀ in our tests.", "With spin–orbit coupling a gap in r²SCAN+rVV10 is usually too narrow, so it needn't be nearer the real one than the gap without."], "caution": "Some of these results are doubtful; see the notes after them.", "structure": {"cell": {"a": 6.562, "b": 7.585, "c": 12.918, "alpha": 76.83, "beta": 88.07, "gamma": 74.73}, "sites": [["C", "2i", 0.0105, 0.4768, 0.2506], ["C", "2i", 0.0032, 0.6907, 0.067], ["C", "2i", 0.045, 0.3082, 0.4324], ["C", "2i", 0.1334, 0.5466, 0.1586], ["C", "2i", 0.1462, 0.7638, 0.9822], ["C", "2i", 0.2017, 0.5021, 0.7499], ["C", "2i", 0.3013, 0.5742, 0.6561], ["H", "2i", 0.0976, 0.1927, 0.9032], ["H", "2i", 0.1035, 0.3709, 0.9678], ["H", "2i", 0.0539, 0.8627, 0.9146], ["H", "2i", 0.2307, 0.7263, 0.5012], ["H", "2i", 0.2262, 0.423, 0.1313], ["H", "2i", 0.2503, 0.6044, 0.1884], ["H", "2i", 0.2515, 0.6495, 0.9523], ["H", "2i", 0.2453, 0.8353, 0.0143], ["H", "2i", 0.3001, 0.4249, 0.8193], ["H", "2i", 0.2857, 0.3802, 0.3437], ["O", "2i", 0.4913, 0.558, 0.644], ["N", "2i", 0.1278, 0.3832, 0.3425], ["N", "2i", 0.1635, 0.6715, 0.5692], ["Se", "2i", 0.2206, 0.1835, 0.5526], ["I", "2i", 0.0932, 0.9153, 0.3154], ["I", "2i", 0.4468, 0.0107, 0.1898]], "relaxed_in": "r²SCAN+rVV10", "starting_structure": "a measured one from the Crystallography Open Database"}, "values": {"sites": {"C1": {"Vzz_1e21_V_per_m2": -3.88, "asymmetry": 0.69}, "C2": {"Vzz_1e21_V_per_m2": 0.82, "asymmetry": 0.73}, "C3": {"Vzz_1e21_V_per_m2": 2.43, "asymmetry": 0.62}, "C4": {"Vzz_1e21_V_per_m2": 1.25, "asymmetry": 0.2}, "C5": {"Vzz_1e21_V_per_m2": 0.69, "asymmetry": 0.47}, "C6": {"Vzz_1e21_V_per_m2": 1.34, "asymmetry": 0.75}, "C7": {"Vzz_1e21_V_per_m2": -3.27, "asymmetry": 0.85}, "H1": {"Vzz_1e21_V_per_m2": 2.7, "asymmetry": 0.02, "isotope": "2H", "quadrupole_coupling_size_MHz": 0.187, "highest_NQR_line_MHz": 0.141}, "H2": {"Vzz_1e21_V_per_m2": 2.75, "asymmetry": 0.03, "isotope": "2H", "quadrupole_coupling_size_MHz": 0.19, "highest_NQR_line_MHz": 0.144}, "H3": {"Vzz_1e21_V_per_m2": 2.82, "asymmetry": 0.02, "isotope": "2H", "quadrupole_coupling_size_MHz": 0.195, "highest_NQR_line_MHz": 0.147}, "H4": {"Vzz_1e21_V_per_m2": 3.17, "asymmetry": 0.17, "isotope": "2H", "quadrupole_coupling_size_MHz": 0.219, "highest_NQR_line_MHz": 0.174}, "H5": {"Vzz_1e21_V_per_m2": 2.59, "asymmetry": 0.04, "isotope": "2H", "quadrupole_coupling_size_MHz": 0.179, "highest_NQR_line_MHz": 0.136}, "H6": {"Vzz_1e21_V_per_m2": 2.64, "asymmetry": 0.06, "isotope": "2H", "quadrupole_coupling_size_MHz": 0.182, "highest_NQR_line_MHz": 0.139}, "H7": {"Vzz_1e21_V_per_m2": 2.81, "asymmetry": 0.03, "isotope": "2H", "quadrupole_coupling_size_MHz": 0.194, "highest_NQR_line_MHz": 0.147}, "H8": {"Vzz_1e21_V_per_m2": 2.74, "asymmetry": 0.03, "isotope": "2H", "quadrupole_coupling_size_MHz": 0.189, "highest_NQR_line_MHz": 0.143}, "H9": {"Vzz_1e21_V_per_m2": 2.93, "asymmetry": 0.09, "isotope": "2H", "quadrupole_coupling_size_MHz": 0.202, "highest_NQR_line_MHz": 0.156}, "H10": {"Vzz_1e21_V_per_m2": 2.66, "asymmetry": 0.21, "isotope": "2H", "quadrupole_coupling_size_MHz": 0.184, "highest_NQR_line_MHz": 0.147}, "O": {"Vzz_1e21_V_per_m2": -14.5, "asymmetry": 0.41, "isotope": "17O", "quadrupole_coupling_size_MHz": 8.99, "highest_NQR_line_MHz": 2.62}, "N1": {"Vzz_1e21_V_per_m2": -4.65, "asymmetry": 0.89, "isotope": "14N", "quadrupole_coupling_size_MHz": 2.3, "highest_NQR_line_MHz": 2.23}, "N2": {"Vzz_1e21_V_per_m2": -5.31, "asymmetry": 0.43, "isotope": "14N", "quadrupole_coupling_size_MHz": 2.62, "highest_NQR_line_MHz": 2.25}, "Se": {"Vzz_1e21_V_per_m2": 44.7, "asymmetry": 0.85}, "I1": {"Vzz_1e21_V_per_m2": 135, "asymmetry": 0.08, "Vzz_axis": "along its bonds to I and Se", "isotope": "127I", "quadrupole_coupling_size_MHz": 2248, "highest_NQR_line_MHz": 674}, "I2": {"Vzz_1e21_V_per_m2": 69.3, "asymmetry": 0.03, "Vzz_axis": "towards a neighbouring I", "isotope": "127I", "quadrupole_coupling_size_MHz": 1153, "highest_NQR_line_MHz": 346}}}, "ground_state": {"method": "r²SCAN+rVV10", "program": "dft", "energy_above_hull_meV_per_atom": 202, "magnetic_order": "none"}, "notes_on_the_results": {"notes": ["By Löwdin's projections, I1's p orbital along the axis of Vzz holds 1.09 electrons, and the two across it 1.94 each on average; I2's p orbital along the axis of Vzz holds 1.46 electrons, and the two across it 1.95 each on average. These counts move charge from anions to cations, so they compare only between sites with like neighbours, and to about 0.03 electron. In our tests such counts followed large changes of a gradient, but not always those of about 10%.", "Where the asymmetry is near 1, Vzz's sign and axis say little."]}, "run_times": {"this_property": ["r²SCAN+rVV10 single point with electric field gradients (46 atoms, 80 k-points): 32 s on 16 vCPUs (AMD EPYC).", "r²SCAN+rVV10 single point (46 atoms, 80 k-points): 47 s on 16 vCPUs (AMD EPYC).", "Together these used 21 vCPU-minutes."]}}